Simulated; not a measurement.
{"formula": "SiSe2", "space_group": "Ibam", "property": "the gap, split-off energies, and Rashba and valley splittings of an insulator", "method": {"name": "a study of the band edges with spin–orbit coupling, starting from the crystal as relaxed in r²SCAN+rVV10", "program": "dft", "settings": {"functional": "r2SCAN"}, "run_in": "r²SCAN with spin–orbit coupling", "as_run": ["The DFT code calculated the crystal again in r²SCAN with spin–orbit coupling, self-consistently and with no atom moved."], "in_general": "The DFT code finds the band edges self-consistently with spin–orbit coupling, on the ground state's structure. A Rashba or other linear coefficient is half the slope at which the spins' branches part, from where time reversal joins them. In r²SCAN, split-off energies lie typically 5% under the measurements in Carrier and Wei (arXiv:cond-mat/0403409). One giant Rashba splitting matches Sakano's photoemission (arXiv:1205.3005). The gaps are too narrow. The DFT code gives the levels and spins. Our own scripts take their differences and slopes, and take the crystal field out of a split-off energy by Hopfield's model."}, "notes": ["The DFT code calculated the crystal again in r²SCAN with spin–orbit coupling, self-consistently and with no atom moved.", "The crystal has an inversion, which with time reversal keeps every level twofold, so no band's spins are split."], "structure": {"cell": {"a": 5.999, "b": 9.57, "c": 5.849}, "sites": [["Si", "4a", 0, 0, 0.25], ["Se", "8j", 0.2146, 0.1244, 0]], "relaxed_in": "r²SCAN+rVV10", "starting_structure": "a measured one from the Crystallography Open Database"}, "values": {"band_gap_with_spin–orbit_coupling_in_r²SCAN_in_eV": 2.05, "split-off_energy_of_the_valence_edge_in_r²SCAN_in_eV": null, "spin_splitting_at_the_valence_edge_in_r²SCAN_in_meV": 0, "linear_coefficient_of_the_valence_edge's_spin_splitting_in_r²SCAN_in_eV_Å": 0, "share_of_Rashba's_pattern_in_the_valence_edge's_spins_in_r²SCAN_in_%": 0, "share_of_the_valence_edge's_spins_on_one_axis_in_r²SCAN_in_%": null, "overall_share_of_the_valence_edge's_spins_on_one_axis_in_r²SCAN_in_%": null, "split-off_energy_of_the_conduction_edge_in_r²SCAN_in_eV": null, "spin_splitting_at_the_conduction_edge_in_r²SCAN_in_meV": 0, "linear_coefficient_of_the_conduction_edge's_spin_splitting_in_r²SCAN_in_eV_Å": 0, "share_of_Rashba's_pattern_in_the_conduction_edge's_spins_in_r²SCAN_in_%": 0, "share_of_the_conduction_edge's_spins_on_one_axis_in_r²SCAN_in_%": null, "overall_share_of_the_conduction_edge's_spins_on_one_axis_in_r²SCAN_in_%": null, "valley_splitting_of_the_valence_edge_in_r²SCAN_in_meV": 0}, "notes_on_the_results": {"notes": ["Band gap with the coupling: 2.05 eV, indirect, from a point near k = (0.61, 0, 0) to the zone-boundary point k = (0, 1, 0), against 2.04 eV without it. Here k is in the reciprocal axes of the conventional cell.", "Without the coupling, neither edge is a threefold level that lies clear of the other bands, so no split-off energy is given."]}, "run_times": {"this_calculation": ["r²SCAN single point, 2 runs (6 atoms): 4 s (72 k-points) and 8 s (245 k-points) on 4 vCPUs (Intel Xeon 6975P-C).", "r²SCAN single point with band energies, 2 runs (6 atoms, 72 k-points): 6 s (bands at 11 k-points) and 15 s (bands at 78 k-points) on 4 vCPUs.", "r²SCAN+SOC single point with band energies (6 atoms, 72 k-points, with a search for the band edges over many further k-points): 6 s on 16 vCPUs (AMD EPYC).", "Together these used 3.8 vCPU-minutes."]}}